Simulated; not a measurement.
{"formula": "La2Pd6GaSi", "space_group": "Pmmn", "property": "relaxed structure and formation energy", "method": {"name": "r²SCAN", "program": "dft", "known_error": "On alloys and other crystals with few anions or none in our tests, it missed measured formation enthalpies by 0.05 eV per atom and volumes by 1.5% on average. Its competing phases and elements may have used any of our builds. Put on one zero, their energies agreed within 0.13 meV per atom in nine of ten, but about one magnetic run in fifty ended in another state."}, "notes": ["A learned potential took the relaxation's first steps, and DFT finished it. No distortion of lower symmetry was looked for, except any that an order of spins or orbitals brings, so the crystal may be unstable against one.", "The hull is built from a list of measured and predicted phases of these elements, in the same method. Most of those were relaxed by a learned potential and then loosely by DFT, which in a few left the potential's cell as it was.", "In our tests the cohesive energies of 22 transition metals missed by 0.4 eV per atom on average, and a compound carries its elements' errors in proportion.", "The states at the Fermi level are averaged over about 0.1 eV.", "A label such as Pd1 counts that element's sites, in the structure's order.", "Our list of phases has no other structure of this formula, so none was compared."], "values": {"formation_energy_eV_per_atom": -0.833, "energy_above_hull_meV_per_atom": 53, "cohesive_energy_eV_per_atom": 4.83, "band_gap_eV": 0.0, "states_at_fermi_level_per_eV_per_atom": 0.5, "unenhanced_sommerfeld_coefficient_mJ_per_K2_per_mol_of_atoms": 1.17, "density_g_per_cm3": 8.48, "volume_Å3_per_atom": 19.85, "magnetic_order": "none", "dimensions_of_bonding": 3, "is_polar": false, "nearest_neighbours_Å": {"Pd–Si": 2.39, "Pd–Ga": 2.49, "La–Pd": 3.08}, "neighbours": {"La": "11 Pd at 3.08 to 3.45 Å and 2 Ga at 3.52 Å", "Pd1": "1 Si at 2.44 Å, 1 Ga at 2.55 Å, 4 Pd (2 at 2.74 and 2 at 2.75 Å) and 3 La (2 at 3.08 and 1 at 3.10 Å)", "Pd2": "1 Si at 2.43 Å, 1 Ga at 2.56 Å, 6 Pd at 2.74 to 2.80 Å and 4 La (2 at 3.38 and 2 at 3.45 Å)", "Pd3": "1 Si at 2.39 Å, 1 Ga at 2.49 Å, 2 Pd at 2.77 and 2.78 Å and 4 La (2 at 3.13 and 2 at 3.27 Å)", "Ga": "6 Pd (2 at 2.49, 2 at 2.55 and 2 at 2.56 Å) and 4 La at 3.52 Å", "Si": "6 Pd (2 at 2.39, 2 at 2.43 and 2 at 2.44 Å)"}, "shortest_distances_of_other_pairs_Å": {"La–Si": 3.57}, "lowest_mixture_of_other_formulas": [{"formula": "La2Pd6Si", "space_group": "R-3m", "share_of_atoms": 0.45, "formation_energy_eV_per_atom": -0.899, "structure_is_by_analogy": true}, {"formula": "LaPd4Ga", "space_group": "Cmmm", "share_of_atoms": 0.3, "formation_energy_eV_per_atom": -0.835, "structure_is_by_analogy": true}, {"formula": "LaPd2GaSi", "space_group": "P4/nmm", "share_of_atoms": 0.25, "formation_energy_eV_per_atom": -0.926, "structure_is_from": "OQMD"}], "energy_above_that_mixture_meV_per_atom": 53}, "structure": {"origin_choice": 2, "cell": {"a": 5.557, "b": 8.768, "c": 8.147}, "sites": [["La", "4e", 0.25, 0.5043, 0.2283], ["Pd", "4e", 0.25, 0.5008, 0.6091], ["Pd", "4f", 0.0017, 0.25, 0.5026], ["Pd", "4f", 0.5005, 0.25, 0.0205], ["Ga", "2a", 0.25, 0.25, 0.7667], ["Si", "2b", 0.25, 0.75, 0.7411]], "relaxed_in": "r²SCAN", "before_relaxation": {"source": "a calculated one from the Alexandria database", "space_group": "Pmmn", "origin_choice": 2, "cell": {"a": 5.614, "b": 8.825, "c": 8.177}, "sites": [["La", "4e", 0.25, 0.5043, 0.2297], ["Pd", "4e", 0.25, 0.5009, 0.6109], ["Pd", "4f", 0.0017, 0.25, 0.5032], ["Pd", "4f", 0.5003, 0.25, 0.0223], ["Ga", "2a", 0.25, 0.25, 0.7684], ["Si", "2b", 0.25, 0.75, 0.7407]]}}, "notes_on_the_results": {"notes": ["The formation energy is relative to double hcp La, fcc Pd (ferromagnetic in r²SCAN, unlike the real metal; the moments lower that metal by about 10 meV per Pd atom), α-Ga and diamond Si.", "No lower state came from starting with parallel or opposed spins."]}, "run_times": {"relaxation_and_ground_state": ["The learned potential PET-MAD, first guess at the structure, which DFT may not use (20 atoms): 12 s on 4 vCPUs (AMD EPYC).", "r²SCAN single point, 3 runs (20 atoms): from 34 s (90 k-points, light settings) to 40 s (24 k-points, spin-polarised) on 4 vCPUs (Intel Xeon), summing to 1.9 min.", "r²SCAN single point, 10 runs: from 14 s to 56 s (both of those: 20 atoms, 90 k-points, spin-polarised, light settings) on 16 vCPUs (Intel Xeon), summing to 4.7 min.", "r²SCAN relaxation (20 atoms, 120 k-points, 5 steps): 18 s on 16 vCPUs (Intel Xeon).", "r²SCAN single point with band energies (20 atoms, 120 k-points, bands at 135 k-points): 41 s on 16 vCPUs (Intel Xeon).", "Together these used 98 vCPU-minutes."]}}